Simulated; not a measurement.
{"formula": "MnS2", "space_group": "P2_1/m", "property": "one free layer's structure and bands, and the energy to peel it off the crystal", "method": {"name": "r²SCAN+rVV10, with HSE06 for the gap that is marked so", "program": "dft", "known_error": "Layers with moments or a Hubbard U are all but untested against measurement, and in our tests of r²SCAN+rVV10 on others its exfoliation energies lay within the wide scatter of measurements for three crystals and 35% under the one measurement for a fourth, the gaps of 11 monolayers were on average a fifth narrower than tunnelling spectra give on a substrate (which itself narrows them), and the ionisation energies of three dichalcogenides were within 0.15 eV of the usual values on a substrate, so that with the narrow gaps their affinities came out 0.4 to 0.6 eV too large, while wide-gap BN's ionisation energy was 1.5 eV too small. Those tests were all without HSE06."}, "notes": ["The gap is called direct or indirect in the zone of the layer's magnetic cell.", "The layer's values leave out spin–orbit coupling.", "The free layer keeps the order of spins that it has within the crystal, and no other was tried.", "The shortest contact between the crystal's layers is S–S.", "The layer was relaxed with about 14 Å of vacuum between its images, keeping its symmetry, and wasn't tested for distortions or unstable vibrations. Its cell is converged to about 0.3% by its stress, with any steps made between relaxations in fixed cells.", "The space group and the ground state are the bulk crystal's, as are the sizes of the errors in the later notes, though their warnings about the method hold for the layer too.", "The remaining notes are on the crystal's structure and ground state.", "A non-collinear magnetic order, of which none was calculated, may be lower.", "Without a U, the gap in r²SCAN+rVV10 of a compound with moments on an open d shell can be several times too narrow.", "r²SCAN+rVV10 can choose the wrong magnetic order, or give one to a crystal that really has none."], "caution": "Some of these results are doubtful; see the notes after them.", "values": {"exfoliation_energy_meV_per_Å2": 19.1, "exfoliation_energy_meV_per_atom": 61, "exfoliation_energy_from_a_better_stacking_meV_per_Å2": 19.5, "layer_band_gap_eV": 0.62, "layer_gap_is_direct": true, "layer_valence_top_at": "Γ", "layer_conduction_bottom_at": "Γ", "layer_band_gap_hse06_eV": 0.97, "layer_ionisation_energy_eV": 5.95, "layer_electron_affinity_eV": 5.32, "layer_magnetic_order": "antiferromagnetic", "layer_thickness_between_outermost_nuclei_Å": 2.7, "layer_strain_when_freed_percent": 0.0, "layer_spacing_in_the_crystal_Å": 5.77, "shortest_contact_between_layers_Å": 3.63}, "structure": {"free_layer": {"layer_group_in_its_standard_setting": "p2_1/m11", "cell": {"a": 3.342, "b": 11.491, "gamma": 90.0}, "columns": ["element", "x", "y", "height_Å", "moment_within_its_sphere_μB"], "atoms": [["Mn", 0.75, 0.3772, -0.007, 2.93], ["Mn", 0.75, 0.8772, -0.007, -2.93], ["Mn", 0.25, 0.1228, 0.007, 2.93], ["Mn", 0.25, 0.6228, 0.007, -2.93], ["S", 0.25, 0.4578, -1.349, -0.02], ["S", 0.25, 0.9578, -1.349, 0.02], ["S", 0.75, 0.2077, -1.297, -0.12], ["S", 0.75, 0.7077, -1.297, 0.12], ["S", 0.25, 0.2923, 1.297, -0.12], ["S", 0.25, 0.7923, 1.297, 0.12], ["S", 0.75, 0.0422, 1.349, -0.02], ["S", 0.75, 0.5422, 1.349, 0.02]], "relaxed_in": "r²SCAN+rVV10"}, "bulk_crystal": {"cell": {"a": 5.745, "b": 3.342, "c": 6.084, "beta": 108.36}, "sites": [["Mn", "2e", 0.2455, 0.25, 0.4991], ["S", "2e", 0.5095, 0.25, 0.2749], ["S", "2e", 0.9934, 0.25, 0.7332]], "relaxed_in": "r²SCAN+rVV10", "starting_structure": "a calculated one from the Alexandria database"}}, "ground_state": {"method": "r²SCAN+rVV10", "program": "dft", "energy_above_hull_meV_per_atom": 0, "magnetic_order": "antiferromagnetic"}, "notes_on_the_results": {"notes": ["By an estimate from runs of rigid layers, the crystal would gain 0.4 meV/Å² by sliding its layers to another stacking.", "Where the edges lie is less sure than the gap, since other valleys may come close.", "In HSE06, by the DFT code, at the same positions and without spin–orbit coupling, the layer's gap is 0.97 eV. The crystal's gap in HSE06 is 0.69 eV.", "The cell given is the layer's magnetic one, with 2 times the area of its chemical cell.", "The remaining notes are on the crystal's structure and ground state.", "The crystal's structure is within 0.1 Å of space group R-3m.", "The crystal's relaxation began in space group P-1 with 12 atoms in the primitive cell, and ended within 0.03 Å of the higher symmetry of space group P2_1/m."]}, "run_times": {"this_property": ["r²SCAN+rVV10 single point, 11 runs (spin-polarised): from 9 s (12 atoms, 27 k-points, cell with vacuum) to 62 s (24 atoms, 105 k-points) on 16 vCPUs, summing to 6.8 min.", "r²SCAN+rVV10 relaxation in a fixed cell, 3 runs (24 atoms, 15 k-points, spin-polarised, cell with vacuum, 5 steps): 28 to 36 s each on 16 vCPUs (Intel Xeon), summing to 1.7 min.", "r²SCAN+rVV10 single point with band energies, 2 runs (12 atoms, 27 k-points, spin-polarised, cell with vacuum): 25 s (bands at 51 k-points) and 30 s (bands at 81 k-points) on 16 vCPUs (Intel Xeon).", "HSE06 single point with band energies, 4 runs (12 atoms, spin-polarised): from 27 s (36 k-points, bands at 1 k-point) to 66 s (10 k-points, bands at 4 k-points, cell with vacuum) on 16 vCPUs (Intel Xeon), summing to 2.9 min.", "PBEsol+U single point, 12 runs (12 atoms, spin-polarised): from 6 s to 17 s (both of those: 6 k-points, cell with vacuum) on 4 vCPUs (Intel Xeon), summing to 2.1 min.", "PBEsol+U search for the lowest filling of the orbitals, 2 runs (12 atoms, spin-polarised, light settings): 4 s (20 k-points) and 14 s (6 k-points, cell with vacuum) on 4 vCPUs (Intel Xeon).", "Together these used 3.4 vCPU-hours."]}}